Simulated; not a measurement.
{"formula": "La3Mg2Au3In", "space_group": "Amm2", "property": "plasma frequency and Fermi velocity", "method": {"name": "r²SCAN", "program": "The DFT code and BoltzTraP2 26.3.1", "known_error": "In our tests on 28 metals, its plasma frequencies missed the measured ones by 13% in the median and were mostly too high, most of all in the magnets Fe and FeSn, at 1.7 and 2.6 times the measured."}, "notes": ["BoltzTraP2 interpolated the bands from 413 irreducible k-points. The sums over the Fermi surface are at 300 K, without spin–orbit coupling. The plasma frequency is Drude's, unscreened. All electrons are taken to have one mean free path λ, which isn't calculated. Correlations that make electrons heavier are left out."], "values": {"plasma_frequency_eV": 3.15, "rms_fermi_velocity_1e5_m_per_s": 3.74, "resistivity_times_mean_free_path_1e-16_ohm_m2": 19.8, "lowest_plasma_frequency_eV": 2.21, "highest_plasma_frequency_eV": 4.24, "resistivity_times_mean_free_path_along_best_axis_1e-16_ohm_m2": 11.4, "resistivity_times_mean_free_path_along_worst_axis_1e-16_ohm_m2": 37.9}, "structure": {"cell": {"a": 4.214, "b": 13.612, "c": 7.96}, "sites": [["La", "2a", 0, 0, 0], ["La", "4d", 0, 0.2052, 0.371], ["Mg", "4e", 0.5, 0.1189, 0.698], ["Au", "2a", 0, 0, 0.5971], ["Au", "4e", 0.5, 0.17, 0.0724], ["In", "2b", 0.5, 0, 0.3397]], "relaxed_in": "r²SCAN", "starting_structure": "a calculated one, made by putting other elements into a structure from the Materials Project or the Crystallography Open Database and relaxing it with the learned potential PET-OMat"}, "ground_state": {"method": "r²SCAN", "program": "dft", "energy_above_hull_meV_per_atom": 0, "magnetic_order": "none"}, "notes_on_the_results": {"notes": ["The plasma frequency is 4.24 eV along a, 2.63 along c and 2.21 along b, with a root mean square of 3.15. On their own k-mesh, these sums have 0.69 states per eV and atom at the Fermi level.", "The resistivity times λ is 11.4 × 10⁻¹⁶ Ω m² along a, 26.7 along c and 37.9 along b, with a harmonic mean of 19.8."]}, "run_times": {"this_property": ["r²SCAN single point with band energies (9 atoms, 180 k-points, bands at 73 k-points): 40 s on 4 vCPUs (AMD EPYC).", "r²SCAN single point with band energies, 4 runs (9 atoms, 180 k-points): from 19 s (bands at 176 k-points) to 50 s (bands at 320 k-points) on 16 vCPUs (AMD EPYC), summing to 2.4 min.", "BoltzTraP2, band interpolation and Boltzmann transport, 3 runs (9 atoms, 6 bands): from 3 s (73 irreducible k-points) to 4 s (176 irreducible k-points) on 4 vCPUs (Intel Xeon), summing to 10 s.", "Together these used 42 vCPU-minutes."]}}